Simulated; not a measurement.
{"formula": "Sc12Co6Si", "space_group": "Im-3", "property": "magnetocrystalline anisotropy and orbital moments", "method": {"name": "r²SCAN with spin–orbit coupling, by second variation with a local stand-in for r²SCAN's exchange–correlation kernel in the spins' response", "program": "dft", "known_error": "We haven't tested its orbital moments against measurements."}, "notes": ["Orbital moments are means over a site's atoms, within atomic spheres, in second variation, and positive where parallel to the atom's spin.", "The finest k-mesh has 125 points, with 192 empty bands and a smearing of 0.1 eV.", "The remaining notes are on the crystal's structure and ground state.", "r²SCAN puts the magnetic metals Cr, Fe and Co too low in energy beside many of their compounds, so one that has been made can seem unstable, most of all where that element is among its competing phases.", "r²SCAN can give a metal moments that are too large, or that the real one lacks, and can choose the wrong order."], "structure": {"cell": {"a": 8.899}, "sites": [["Sc", "24g", 0, 0.1965, 0.2933], ["Co", "12e", 0.1198, 0, 0.5], ["Si", "2a", 0, 0, 0]], "relaxed_in": "r²SCAN", "starting_structure": "a calculated one from the Alexandria database"}, "values": {"anisotropy_constant_MJ_per_m3": null, "orbital_moments_μB": {"spins along a": {"Sc": -0.002, "Co": 0.028}}}, "ground_state": {"method": "r²SCAN", "program": "dft", "energy_above_hull_meV_per_atom": 68, "magnetic_order": "ferrimagnetic"}, "notes_on_the_results": {"notes": ["Spin–orbit coupling is added to the collinear state by second variation. In r²SCAN the spin moments within atomic spheres are Sc −0.13, Co 0.72 μB.", "The crystal and its order are cubic, so to second order in the coupling no direction is favoured. The fourth-order constant that is left isn't calculated. In a metal it is usually some hundredths of a MJ/m³, but can be much more where an atom has a large orbital moment."]}, "run_times": {"this_property": ["r²SCAN single point with force-theorem magnetic anisotropy (19 atoms, 5×5×5 k-mesh, spin-polarised): 63 s on 16 vCPUs (Intel Xeon)."]}}